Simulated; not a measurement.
{"formula": "ZnF2", "space_group": "Pbcn", "property": "orbital make-up of the electronic states", "method": {"name": "r²SCAN, with Löwdin's projections of the states", "program": "our DFT code", "known_error": "In our tests on 61 crystals, our DFT code and VASP agreed within 0.05 eV on a centre and 1 point on a share nine times in ten, but another choice of orbitals often changes a share by 10 to 60% of itself, and typically moves a centre by 0.1 eV, or by 0.3 for an early metal's d and 0.7 for a metal's p."}, "notes": ["Our DFT code projects the states on free atoms' orbitals, made orthogonal by Löwdin's method, and our own script averages over energy, so counts and shares are approximate.", "A shell's centre is the mean energy of the middle 80% of its filled states, over all its element's atoms, and its marks are the means around their 10% and 90% points. Its count includes its share of the bonds, so a formally empty shell has one too.", "What a shell has below the lowest energy that is counted, as in the 2s bands of N, O and F, is left out, so its count can be short.", "In our tests against measurement (in arXiv:1505.05245 and arXiv:2007.11150), r²SCAN put the d states of Zn and Cd 1.6 to 3.2 eV too high.", "Energies are from the valence-band top, and states are counted down to −12 eV, or −17 for Zn 3d. A shell may have gaps between its marks, so its centre is a mean and needn't be a level. Weight in a distant band can pull a mark far out, and the centre too.", "The shares of the highest filled and the lowest empty state are means over any states that are degenerate with them. Those within 0.3 eV can differ, since a flatter band nearby can outweigh that state.", "The remaining notes are on the crystal's structure and ground state.", "The gap of a halide in r²SCAN is typically 25 to 35% too narrow, by our tests."], "caution": "Some of these results are doubtful; see the notes after them.", "structure": {"cell": {"a": 4.675, "b": 5.659, "c": 5.138}, "sites": [["Zn", "4c", 0, 0.162, 0.25], ["F", "8d", 0.2315, 0.1121, 0.5804]], "relaxed_in": "r²SCAN", "starting_structure": "a calculated one from the Materials Project"}, "values": {"filled_shells": {"Zn 3d": {"electrons_per_atom": 10.0, "centre_eV": -2.81, "lower_mark_eV": -4.6, "upper_mark_eV": -0.8}, "F 2p": {"electrons_per_atom": 5.8, "centre_eV": -2.74, "lower_mark_eV": -5.0, "upper_mark_eV": -0.7}}, "shares_within_0.3_eV_of_the_valence_band_top_percent": {"F 2p": 57, "Zn 3d": 42, "the rest": 1}, "shares_within_0.3_eV_of_the_conduction_band_bottom_percent": {"F 2p": 2, "the rest": 97}, "shares_of_the_highest_filled_state_percent": {"F 2p": 56, "Zn 3d": 43, "the rest": 1}, "shares_of_the_lowest_empty_state_percent": {"the rest": 100}}, "ground_state": {"method": "r²SCAN", "program": "our DFT code", "energy_above_hull_meV_per_atom": 0, "magnetic_order": "none"}, "notes_on_the_results": {"notes": ["The rest of the states lies in shells that aren't named, such as most elements' outer s, or in no orbital, as between the atoms. At the conduction-band bottom it is so large that the named shells are a poor description. Most metals' empty p shells aren't projected on, so their neighbours' counts and shares take in part of that weight."]}, "run_times": {"this_property": ["Our DFT code, r²SCAN single point with density of states (12 atoms, 150 k-points, 1,320-point k-mesh for the density of states): 9 s on 16 vCPUs (AMD EPYC)."]}}